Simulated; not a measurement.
{"series": "Metals through monolayer 1H-MoS₂ with two neighbouring S vacancies in the upper face", "what_changes": "the metal", "about": "These values are gathered from the members' own records, and the series may have further members that aren't given here. A pair of members is compared in the methods that have both. The methods disagree on it if two put it in opposite orders, each by more than any stated margin, and it's otherwise too close to tell if one is within that margin. Signs are counted likewise. A percentage is null where the mean size is within the margin. Agreement between methods doesn't show that they're right.", "quantities": [{"quantity": "the barrier for one neutral atom to pass through, from where it lands on the upper face (0 where it falls into the opening; a low one can hide a deep trap, as it leaves out the energy to get away), in eV", "methods_and_checks": ["Plane-wave PAW DFT in our DFT code, on a neutral, free-standing sheet. r²SCAN+rVV10 (in TaS₂ and NbS₂, rev-vdW-DF2) relaxed the minima and paths, which the learned potential PET-MAD-S 1.6 proposed, and the other functionals are single points at its structures. The barriers are unchecked, as we found no measured one for a metal's passage through a known opening. Against related measurements, mostly on supported sheets or bulk crystals, r²SCAN+rVV10 missed two of our marks. Taking a top under the free atom's energy plus 0.3 eV as passable, it gave 4 of 5 reported outcomes (3 of them inferred with DFT's help), but not the only one that was blocked, Au at bilayer silica. For K on graphene it gave a binding 46% (0.46 eV) stronger, and a height just over 7% lower, than those on graphite, against marks of 25% and 7%. It met our marks on 6 bond lengths in graphene's holes (1.2% off on average; 4 are EXAFS fits of N-doped carbon powders) and on adatoms' sites and magnetism (5 of 6 right, but not Co's site). The search can miss a lower path or minimum. A second one, with other random starts and twice the effort, moved 5 of 58 random cases' barriers by over 0.1 eV: one down by 0.4 eV (53%), and four up by 8 to 14%. Another learned potential led DFT to a barrier over 0.1 eV lower in 2 of 27 (by 4 to 5%), and to such a deeper minimum in 1 of 28 (by 7% of its binding). Cells about twice as large moved 10 barriers by 0.05 eV on average (1.5% of their mean, but 45% of the smallest), and their binding energies by up to 7%, though the cases that depend most on the k-mesh weren't among them. In 4 cases VASP, on the same structures, differed by up to 0.02 eV in the barrier (at most 8%) and up to 0.13 eV in the binding energy (29% of that one)."], "members": [{"member": "Li", "r²SCAN+rVV10": 4.61, "HSE06+rVV10": 4.69, "rev-vdW-DF2": 4.56, "RPBE": 4.49}, {"member": "Na", "r²SCAN+rVV10": 6.63, "HSE06+rVV10": 6.59, "rev-vdW-DF2": 6.56, "RPBE": 6.73}, {"member": "Al", "r²SCAN+rVV10": 2.78, "HSE06+rVV10": 2.65, "rev-vdW-DF2": 2.88, "RPBE": 2.85}, {"member": "K", "r²SCAN+rVV10": 9.43, "HSE06+rVV10": 9.2, "rev-vdW-DF2": 9.18, "RPBE": 9.57}, {"member": "Ca", "r²SCAN+rVV10": 6.03, "HSE06+rVV10": 6.08, "rev-vdW-DF2": 5.99, "RPBE": 6.15}, {"member": "Ti", "note": "On the way from below the atom meets a trap, out of which it has to climb about 1.5 eV in r²SCAN+rVV10, more than the barrier from that side.", "r²SCAN+rVV10": 3.15, "HSE06+rVV10": 3.07, "rev-vdW-DF2": 3.06, "RPBE": 3.21}, {"member": "V", "note": "On the way from below the atom meets a trap, out of which it has to climb about 1.5 eV in r²SCAN+rVV10, more than the barrier from that side.", "r²SCAN+rVV10": 2.59, "HSE06+rVV10": 2.81, "rev-vdW-DF2": 2.26, "RPBE": 2.61}, {"member": "Cr", "note": "In r²SCAN+rVV10 the cell's moment is 4 μB at the upper landing and 2 at the top, so the barrier assumes that the spin changes freely on the way.", "r²SCAN+rVV10": 3.12, "HSE06+rVV10": 3.69, "rev-vdW-DF2": 2.46, "RPBE": 2.89}, {"member": "Fe", "note": "In r²SCAN+rVV10 the cell's moment is 2 μB at the upper landing and 0 at the top, so the barrier assumes that the spin changes freely on the way.", "r²SCAN+rVV10": 3.13, "HSE06+rVV10": 3.67, "rev-vdW-DF2": 2.44, "RPBE": 2.88}, {"member": "Ni", "note": "In r²SCAN+rVV10 the cell's moment is 0 μB at the upper landing and 2 at the top, so the barrier assumes that the spin changes freely on the way. The top is a crossing of two electronic states, and not a smooth saddle. Other functionals would put that crossing elsewhere, so their single points there are probably too low.", "r²SCAN+rVV10": 2.93, "HSE06+rVV10": 3.14, "rev-vdW-DF2": 3.1, "RPBE": 3.13}, {"member": "Cu", "r²SCAN+rVV10": 3.72, "HSE06+rVV10": 3.95, "rev-vdW-DF2": 3.81, "RPBE": 3.98}, {"member": "Zn", "note": "In r²SCAN+rVV10 the cell's moment is 2 μB at the upper landing and 0 at the top, so the barrier assumes that the spin changes freely on the way.", "r²SCAN+rVV10": 3.48, "HSE06+rVV10": 3.79, "rev-vdW-DF2": 3.52, "RPBE": 3.6}, {"member": "Ga", "r²SCAN+rVV10": 3.42, "HSE06+rVV10": 3.33, "rev-vdW-DF2": 3.69, "RPBE": 3.88}, {"member": "Sr", "r²SCAN+rVV10": 7.95, "HSE06+rVV10": 7.68, "rev-vdW-DF2": 7.84, "RPBE": 8.1}, {"member": "Y", "note": "The top is a crossing of two electronic states, and not a smooth saddle. Other functionals would put that crossing elsewhere, so their single points there are probably too low.", "r²SCAN+rVV10": 5.02, "HSE06+rVV10": 4.81, "rev-vdW-DF2": 4.91, "RPBE": 5.09}, {"member": "Zr", "r²SCAN+rVV10": 4.2, "HSE06+rVV10": 4.07, "rev-vdW-DF2": 4.02, "RPBE": 4.24}, {"member": "Nb", "note": "On the way from below the atom meets a trap, out of which it has to climb about 2.9 eV in r²SCAN+rVV10, more than the barrier from that side.", "r²SCAN+rVV10": 3.7, "HSE06+rVV10": 3.63, "rev-vdW-DF2": 3.57, "RPBE": 3.5}, {"member": "Mo", "note": "On the way from below the atom meets a trap, out of which it has to climb about 2.8 eV in r²SCAN+rVV10, more than the barrier from that side.", "r²SCAN+rVV10": 2.85, "HSE06+rVV10": 2.6, "rev-vdW-DF2": 2.74, "RPBE": 2.99}, {"member": "Ru", "note": "On the way from below the atom meets a trap, out of which it has to climb about 1.3 eV in r²SCAN+rVV10, more than the barrier from that side.", "r²SCAN+rVV10": 3.05, "HSE06+rVV10": 3.26, "rev-vdW-DF2": 2.79, "RPBE": 2.85}, {"member": "Rh", "r²SCAN+rVV10": 3.26, "HSE06+rVV10": 3.41, "rev-vdW-DF2": 3.17, "RPBE": 3.19}, {"member": "Pd", "r²SCAN+rVV10": 4.58, "HSE06+rVV10": 4.5, "rev-vdW-DF2": 4.55, "RPBE": 4.85}, {"member": "Ag", "r²SCAN+rVV10": 5.29, "HSE06+rVV10": 5.43, "rev-vdW-DF2": 5.19, "RPBE": 5.48}, {"member": "In", "r²SCAN+rVV10": 4.82, "HSE06+rVV10": 4.71, "rev-vdW-DF2": 4.95, "RPBE": 5.24}, {"member": "Sn", "note": "In r²SCAN+rVV10 the cell's moment is 2 μB at the upper landing and 0 at the top, so the barrier assumes that the spin changes freely on the way.", "r²SCAN+rVV10": 5.21, "HSE06+rVV10": 5.35, "rev-vdW-DF2": 5.1, "RPBE": 5.05}, {"member": "Sb", "r²SCAN+rVV10": 6.34, "HSE06+rVV10": 6.42, "rev-vdW-DF2": 6.29, "RPBE": 6.06}, {"member": "Cs", "r²SCAN+rVV10": 11.84, "HSE06+rVV10": 10.91, "rev-vdW-DF2": 11.63, "RPBE": 12.13}, {"member": "Hf", "note": "On the way from below the atom meets a trap, out of which it has to climb about 2.8 eV in r²SCAN+rVV10, more than the barrier from that side. In r²SCAN+rVV10 the opening holds the atom 4.3 eV more tightly than the perfect sheet does, so getting away costs more than passing.", "r²SCAN+rVV10": 3.95, "HSE06+rVV10": 3.9, "rev-vdW-DF2": 3.87, "RPBE": 4.1}, {"member": "Ta", "note": "On the way from below the atom meets a trap, out of which it has to climb about 3.2 eV in r²SCAN+rVV10, more than the barrier from that side. A negative barrier means that those single points put the top's structure under the landing's, so that they show no barrier at that structure. In r²SCAN+rVV10 the opening holds the atom 4.0 eV more tightly than the perfect sheet does, so getting away costs more than passing.", "r²SCAN+rVV10": 3.11, "HSE06+rVV10": 2.9, "rev-vdW-DF2": 3.05, "RPBE": 3.26}, {"member": "W", "note": "On the way from below the atom meets a trap, out of which it has to climb about 2.0 eV in r²SCAN+rVV10, more than the barrier from that side. A negative barrier means that those single points put the top's structure under the landing's, so that they show no barrier at that structure. In r²SCAN+rVV10 the cell's moment is 0 μB at the upper landing and 2 at the top, so the barrier assumes that the spin changes freely on the way. In r²SCAN+rVV10 the opening holds the atom 3.7 eV more tightly than the perfect sheet does, so getting away costs more than passing.", "r²SCAN+rVV10": 2.9, "HSE06+rVV10": 3.04, "rev-vdW-DF2": 2.94, "RPBE": 2.89}, {"member": "Re", "note": "A trap lies on the path, out of which the atom has to climb about 3.5 eV in r²SCAN+rVV10, more than the barrier from above. On the way from below the atom meets a trap, out of which it has to climb about 2.8 eV in r²SCAN+rVV10, more than the barrier from that side.", "r²SCAN+rVV10": 3.27, "HSE06+rVV10": 3.31, "rev-vdW-DF2": 3.28, "RPBE": 3.13}, {"member": "Ir", "note": "The highest hop stays outside the sheet, on one face, so the crossing itself is easier than the barrier.", "r²SCAN+rVV10": 3.49, "HSE06+rVV10": 3.48, "rev-vdW-DF2": 3.44, "RPBE": 3.24}, {"member": "Pt", "r²SCAN+rVV10": 4.22, "HSE06+rVV10": 4.03, "rev-vdW-DF2": 4.26, "RPBE": 4.47}, {"member": "Au", "r²SCAN+rVV10": 5.07, "HSE06+rVV10": 5.16, "rev-vdW-DF2": 5.01, "RPBE": 5.01}, {"member": "Pb", "note": "In r²SCAN+rVV10 the cell's moment is 2 μB at the upper landing and 0 at the top, so the barrier assumes that the spin changes freely on the way.", "r²SCAN+rVV10": 6.33, "HSE06+rVV10": 6.31, "rev-vdW-DF2": 6.17, "RPBE": 6.24}, {"member": "Bi", "r²SCAN+rVV10": 6.79, "HSE06+rVV10": 6.73, "rev-vdW-DF2": 6.6, "RPBE": 6.58}], "agreement": {"margin": 0.1, "all methods": {"on_each_member's_sign": {"agree": 35, "disagree": 0}, "on_each_pair's_order": {"agree": 512, "disagree": 43, "too_close_to_tell": 40}}, "HSE06+rVV10 against r²SCAN+rVV10": {"on_each_member's_sign": {"agree": 35, "disagree": 0}, "on_each_pair's_order": {"agree": 543, "disagree": 13, "too_close_to_tell": 39}, "mean_difference": 0.00114, "mean_absolute_difference_as_percent_of_the_mean_size": 3.9, "mean_absolute_difference_in_changes_between_members_as_percent_of_their_mean_size": 12.9}, "rev-vdW-DF2 against r²SCAN+rVV10": {"on_each_member's_sign": {"agree": 35, "disagree": 0}, "on_each_pair's_order": {"agree": 548, "disagree": 11, "too_close_to_tell": 36}, "mean_difference": -0.0966, "mean_absolute_difference_as_percent_of_the_mean_size": 3.2, "mean_absolute_difference_in_changes_between_members_as_percent_of_their_mean_size": 9.3}, "RPBE against r²SCAN+rVV10": {"on_each_member's_sign": {"agree": 35, "disagree": 0}, "on_each_pair's_order": {"agree": 536, "disagree": 11, "too_close_to_tell": 48}, "mean_difference": 0.04, "mean_absolute_difference_as_percent_of_the_mean_size": 3.7, "mean_absolute_difference_in_changes_between_members_as_percent_of_their_mean_size": 10.8}}}, {"quantity": "the atom's binding energy in the deepest minimum that was found at the opening with the sheet's atoms in their places, from the free atom (positive where it binds), in eV", "methods_and_checks": ["Plane-wave PAW DFT in our DFT code, on a neutral, free-standing sheet. r²SCAN+rVV10 (in TaS₂ and NbS₂, rev-vdW-DF2) relaxed the minima and paths, which the learned potential PET-MAD-S 1.6 proposed, and the other functionals are single points at its structures. The barriers are unchecked, as we found no measured one for a metal's passage through a known opening. Against related measurements, mostly on supported sheets or bulk crystals, r²SCAN+rVV10 missed two of our marks. Taking a top under the free atom's energy plus 0.3 eV as passable, it gave 4 of 5 reported outcomes (3 of them inferred with DFT's help), but not the only one that was blocked, Au at bilayer silica. For K on graphene it gave a binding 46% (0.46 eV) stronger, and a height just over 7% lower, than those on graphite, against marks of 25% and 7%. It met our marks on 6 bond lengths in graphene's holes (1.2% off on average; 4 are EXAFS fits of N-doped carbon powders) and on adatoms' sites and magnetism (5 of 6 right, but not Co's site). The search can miss a lower path or minimum. A second one, with other random starts and twice the effort, moved 5 of 58 random cases' barriers by over 0.1 eV: one down by 0.4 eV (53%), and four up by 8 to 14%. Another learned potential led DFT to a barrier over 0.1 eV lower in 2 of 27 (by 4 to 5%), and to such a deeper minimum in 1 of 28 (by 7% of its binding). Cells about twice as large moved 10 barriers by 0.05 eV on average (1.5% of their mean, but 45% of the smallest), and their binding energies by up to 7%, though the cases that depend most on the k-mesh weren't among them. In 4 cases VASP, on the same structures, differed by up to 0.02 eV in the barrier (at most 8%) and up to 0.13 eV in the binding energy (29% of that one)."], "members": [{"member": "Li", "r²SCAN+rVV10": 2.8, "HSE06+rVV10": 2.9, "rev-vdW-DF2": 2.62, "RPBE": 2.38}, {"member": "Na", "r²SCAN+rVV10": 2.57, "HSE06+rVV10": 2.62, "rev-vdW-DF2": 2.26, "RPBE": 2.03}, {"member": "Al", "r²SCAN+rVV10": 2.95, "HSE06+rVV10": 3.16, "rev-vdW-DF2": 2.68, "RPBE": 2.16}, {"member": "K", "r²SCAN+rVV10": 3.05, "HSE06+rVV10": 3.08, "rev-vdW-DF2": 2.7, "RPBE": 2.34}, {"member": "Ca", "note": "In r²SCAN+rVV10 a minimum away from the opening lies 0.06 eV deeper.", "r²SCAN+rVV10": 4.23, "HSE06+rVV10": 4.12, "rev-vdW-DF2": 3.74, "RPBE": 3.21}, {"member": "Ti", "r²SCAN+rVV10": 5.46, "HSE06+rVV10": 5.35, "rev-vdW-DF2": 5.69, "RPBE": 5.05}, {"member": "V", "r²SCAN+rVV10": 4.26, "HSE06+rVV10": 4.03, "rev-vdW-DF2": 4.61, "RPBE": 3.9}, {"member": "Cr", "r²SCAN+rVV10": 2.94, "HSE06+rVV10": 2.95, "rev-vdW-DF2": 2.99, "RPBE": 2.41}, {"member": "Fe", "r²SCAN+rVV10": 3.98, "HSE06+rVV10": 3.36, "rev-vdW-DF2": 4.02, "RPBE": 3.34}, {"member": "Ni", "note": "The top is a crossing of two electronic states, and not a smooth saddle. Other functionals would put that crossing elsewhere, so their single points there are probably too low.", "r²SCAN+rVV10": 4.17, "HSE06+rVV10": 3.47, "rev-vdW-DF2": 4.39, "RPBE": 3.58}, {"member": "Cu", "r²SCAN+rVV10": 3.32, "HSE06+rVV10": 3.08, "rev-vdW-DF2": 2.94, "RPBE": 2.32}, {"member": "Zn", "r²SCAN+rVV10": 1.05, "HSE06+rVV10": 1.32, "rev-vdW-DF2": 0.52, "RPBE": 0.0}, {"member": "Ga", "r²SCAN+rVV10": 2.57, "HSE06+rVV10": 2.78, "rev-vdW-DF2": 2.47, "RPBE": 1.89}, {"member": "Sr", "r²SCAN+rVV10": 4.39, "HSE06+rVV10": 4.38, "rev-vdW-DF2": 3.81, "RPBE": 3.24}, {"member": "Y", "note": "In r²SCAN+rVV10 a minimum away from the opening lies 0.23 eV deeper. The top is a crossing of two electronic states, and not a smooth saddle. Other functionals would put that crossing elsewhere, so their single points there are probably too low.", "r²SCAN+rVV10": 6.13, "HSE06+rVV10": 6.39, "rev-vdW-DF2": 5.81, "RPBE": 5.06}, {"member": "Zr", "r²SCAN+rVV10": 6.82, "HSE06+rVV10": 7.3, "rev-vdW-DF2": 7.06, "RPBE": 6.15}, {"member": "Nb", "r²SCAN+rVV10": 6.16, "HSE06+rVV10": 6.36, "rev-vdW-DF2": 6.57, "RPBE": 5.54}, {"member": "Mo", "r²SCAN+rVV10": 4.15, "HSE06+rVV10": 4.23, "rev-vdW-DF2": 4.82, "RPBE": 3.72}, {"member": "Ru", "r²SCAN+rVV10": 5.11, "HSE06+rVV10": 4.8, "rev-vdW-DF2": 5.33, "RPBE": 4.31}, {"member": "Rh", "r²SCAN+rVV10": 4.89, "HSE06+rVV10": 4.55, "rev-vdW-DF2": 5.18, "RPBE": 4.13}, {"member": "Pd", "r²SCAN+rVV10": 4.5, "HSE06+rVV10": 4.08, "rev-vdW-DF2": 4.15, "RPBE": 3.2}, {"member": "Ag", "r²SCAN+rVV10": 2.69, "HSE06+rVV10": 2.7, "rev-vdW-DF2": 2.35, "RPBE": 1.57}, {"member": "In", "r²SCAN+rVV10": 2.63, "HSE06+rVV10": 2.84, "rev-vdW-DF2": 2.48, "RPBE": 1.84}, {"member": "Sn", "r²SCAN+rVV10": 3.41, "HSE06+rVV10": 3.79, "rev-vdW-DF2": 3.32, "RPBE": 2.5}, {"member": "Sb", "r²SCAN+rVV10": 3.25, "HSE06+rVV10": 3.75, "rev-vdW-DF2": 3.38, "RPBE": 2.38}, {"member": "Cs", "r²SCAN+rVV10": 3.31, "HSE06+rVV10": 3.37, "rev-vdW-DF2": 2.95, "RPBE": 2.46}, {"member": "Hf", "r²SCAN+rVV10": 7.1, "HSE06+rVV10": 7.38, "rev-vdW-DF2": 6.64, "RPBE": 5.92}, {"member": "Ta", "note": "In r²SCAN+rVV10 a minimum with an atom of the sheet out of its place lies 0.11 eV deeper.", "r²SCAN+rVV10": 7.14, "HSE06+rVV10": 7.3, "rev-vdW-DF2": 7.04, "RPBE": 6.14}, {"member": "W", "note": "In r²SCAN+rVV10 a minimum with an atom of the sheet out of its place lies 0.61 eV deeper.", "r²SCAN+rVV10": 5.67, "HSE06+rVV10": 5.81, "rev-vdW-DF2": 6.21, "RPBE": 5.01}, {"member": "Re", "note": "In r²SCAN+rVV10 a minimum with an atom of the sheet out of its place lies 0.3 eV deeper.", "r²SCAN+rVV10": 5.03, "HSE06+rVV10": 4.79, "rev-vdW-DF2": 5.21, "RPBE": 4.15}, {"member": "Ir", "r²SCAN+rVV10": 5.65, "HSE06+rVV10": 5.5, "rev-vdW-DF2": 5.88, "RPBE": 4.71}, {"member": "Pt", "r²SCAN+rVV10": 5.77, "HSE06+rVV10": 5.62, "rev-vdW-DF2": 5.68, "RPBE": 4.54}, {"member": "Au", "r²SCAN+rVV10": 3.35, "HSE06+rVV10": 3.34, "rev-vdW-DF2": 3.02, "RPBE": 2.02}, {"member": "Pb", "r²SCAN+rVV10": 3.34, "HSE06+rVV10": 3.74, "rev-vdW-DF2": 3.26, "RPBE": 2.41}, {"member": "Bi", "r²SCAN+rVV10": 2.95, "HSE06+rVV10": 3.51, "rev-vdW-DF2": 3.16, "RPBE": 2.11}], "agreement": {"margin": 0.1, "all methods": {"on_each_member's_sign": {"agree": 34, "disagree": 0, "too_close_to_tell": 1}, "on_each_pair's_order": {"agree": 495, "disagree": 42, "too_close_to_tell": 58}}, "HSE06+rVV10 against r²SCAN+rVV10": {"on_each_member's_sign": {"agree": 35, "disagree": 0}, "on_each_pair's_order": {"agree": 534, "disagree": 13, "too_close_to_tell": 48}, "mean_difference": 0.0274, "mean_absolute_difference_as_percent_of_the_mean_size": 5.6, "mean_absolute_difference_in_changes_between_members_as_percent_of_their_mean_size": 20.1}, "rev-vdW-DF2 against r²SCAN+rVV10": {"on_each_member's_sign": {"agree": 35, "disagree": 0}, "on_each_pair's_order": {"agree": 531, "disagree": 17, "too_close_to_tell": 47}, "mean_difference": -0.0529, "mean_absolute_difference_as_percent_of_the_mean_size": 6.7, "mean_absolute_difference_in_changes_between_members_as_percent_of_their_mean_size": 22.1}, "RPBE against r²SCAN+rVV10": {"on_each_member's_sign": {"agree": 34, "disagree": 0, "too_close_to_tell": 1}, "on_each_pair's_order": {"agree": 515, "disagree": 20, "too_close_to_tell": 60}, "mean_difference": -0.831, "mean_absolute_difference_as_percent_of_the_mean_size": 19.8, "mean_absolute_difference_in_changes_between_members_as_percent_of_their_mean_size": 18.0}}}]}